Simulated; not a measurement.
{"reaction": "[Cu(NH2)]2 → 2 Cu(NH2)", "what": "Splitting the dimer of amidocopper, in the gas", "ligands": {"NH2": "amido"}, "about": "Each species is calculated as one uncharged molecule in vacuum, in its lowest form found, whatever its form in a real solid, liquid or vapour. Molecules are chosen to fill series, and some have never been made.", "series": ["Splitting the dimer of M(NH2), in the gas", "Splitting the dimer of CuZ, in the gas"], "method": {"program": "The DFT code, in Gaussian basis sets, with all electrons and scalar relativity (X2C).", "structures": "Shapes, conformers and spins were searched with the learned potential OrbMol-v2. The lowest few of each spin were then relaxed in PBE0-D3(BJ), which also gave the harmonic vibrations. That used x2c-TZVPPall on C and H, and the energies' basis on other atoms.", "energies": "Single points on those structures, each with a search for lower electronic states, in x2c-TZVPPall (quadruple zeta from K on) with added diffuse functions, and with no counterpoise correction. Open shells are unrestricted, and so is a singlet where that lowers it. Each species has the spin that is lowest in ωB97M-V, which is the main method. ωB97M(2) is a double hybrid. Its second-order term can fail badly for a partly filled d shell, above all in the first row.", "CCSD(T)": "On restricted Hartree–Fock orbitals, in x2c-TZVPPall, plus MP2's change on going to x2c-QZVPPall with added diffuse functions. Hf to Hg instead have cc-pwCVTZ-PP and cc-pwCVQZ-PP, with core potentials. The valence is correlated, with any shells just under it, and the rest is frozen. It isn't extrapolated to a complete basis.", "thermal_terms": "An ideal gas at 1 bar, of rigid rotors with PBE0-D3(BJ)'s unscaled harmonic vibrations. The entropy of modes under about 100 cm⁻¹ is damped by Grimme's formula. Only one conformer counts, so entropies and free energies of floppy molecules are rough. All the methods share these terms, and the spin–orbit shift.", "charges_and_bond_orders": "Intrinsic charges and spin populations come from the DFT code's own form of intrinsic atomic orbitals, and bond orders are Wiberg–Mayer indices in similar orbitals.", "spin_orbit_coupling": "Only degenerate radicals' first-order lowering is counted, from their PBE0 orbitals, or for a free atom from the DFT code's built-in PBE atom."}, "check_against_measurements": "This reaction counts as unchecked, as the check had too few cases like it. On 20 measured enthalpies of splitting dimers (halides of Li, Na, K, Al, Ga, In, Sn and Fe, and Al2Me6), ωB97M-V is off by a mean of 5 kJ/mol (3.1%), and passes the marks that were set beforehand.", "check_of_the_search": "Of 139 random reactions that were searched again, with 2.5 times the effort and other random starts, 0 of 263 species and 2 of 32 saddles came out over 4 kJ/mol lower. The largest fall in a barrier was 41 kJ/mol (13%). The reaction enthalpies moved by a mean of 0.1 kJ/mol (0.04%). That leaves out 1 whose repeat hadn't ended.", "products_less_reactants": {"enthalpy_at_298_K_kJ_per_mol": {"ωB97M-V": 240.2, "PBE0-D3(BJ)": 234.1, "r²SCAN-D4": 239.1, "ωB97M(2)": 261.6, "CCSD(T)": 257.6}, "agreement": "The 5 values agree on its sign. They span 28 kJ/mol, or 11% of ωB97M-V's.", "its_parts_kJ_per_mol": {"ωB97M-V electronic energy": 248.3, "spin–orbit shift": 0.0, "PBE0-D3(BJ) zero-point energy": -10.9, "heating to 298 K": 2.8}, "PBE0-D3(BJ)_entropy_at_298_K_J_per_mol_K": 179, "ωB97M-V_Gibbs_energy_at_1_bar_kJ_per_mol": {"298 K": 187, "500 K": 151, "700 K": 117}, "D3(BJ)_dispersion's_part_of_PBE0's_value_kJ_per_mol": 8.7}, "ceilings_on_the_rate": {"method": "A rough ceiling, as no path was searched: the equilibrium constant, times the rate at which the two products would rejoin if every collision of hard spheres 5 Å across did so, and at most kT/h. A barrier to rejoining, a change of spin or the need to line up makes the real rate lower, perhaps by powers of ten. It's the forward rate alone, in the high-pressure limit, so a small molecule at a reactor's pressure can be far slower, and a surface far faster. The rates aren't checked against measurements, and an error of 10 kJ/mol changes one 8-fold at 300 °C. The methods share their entropies, whose error can be tenfold too, and isn't in the spread.", "200 °C": {"log10_of_the_rate_per_s": {"ωB97M-V": -7.7, "PBE0-D3(BJ)": -7.0, "r²SCAN-D4": -7.6, "ωB97M(2)": -10.1, "CCSD(T)": -9.6}, "spread_across_methods_in_powers_of_ten": 3.0, "in_ωB97M-V": {"set_by": "the products' parting", "ΔH_kJ_per_mol": 238, "log10_of_the_prefactor_of_exp(−ΔH/RT)_per_s": 18.6}}, "300 °C": {"log10_of_the_rate_per_s": {"ωB97M-V": -3.2, "PBE0-D3(BJ)": -2.6, "r²SCAN-D4": -3.1, "ωB97M(2)": -5.1, "CCSD(T)": -4.8}, "spread_across_methods_in_powers_of_ten": 2.5, "in_ωB97M-V": {"set_by": "the products' parting", "ΔH_kJ_per_mol": 237, "log10_of_the_prefactor_of_exp(−ΔH/RT)_per_s": 18.4}}, "400 °C": {"log10_of_the_rate_per_s": {"ωB97M-V": 0.0, "PBE0-D3(BJ)": 0.5, "r²SCAN-D4": 0.1, "ωB97M(2)": -1.7, "CCSD(T)": -1.3}, "spread_across_methods_in_powers_of_ten": 2.1, "in_ωB97M-V": {"set_by": "the products' parting", "ΔH_kJ_per_mol": 235, "log10_of_the_prefactor_of_exp(−ΔH/RT)_per_s": 18.2}}}, "species": [{"species": "[Cu(NH2)]2", "name": "amidocopper dimer", "formula": "H4Cu2N2", "spin": "singlet", "spins_tried": ["singlet", "quintet"], "starts_relaxed": {"by the learned potential": 54, "by DFT, until clearly higher": 4}, "in_PBE0-D3(BJ)": {"bonds_to_the_centre": [{"ligand": "NH2", "count": 2, "binds": "bridging", "distances_Å": {"Cu–N": [1.973, 1.974]}, "sum_of_those_bonds'_orders": 0.84, "ligand's_intrinsic_charge_e": -0.56}], "angles_degrees": {"N–Cu–N": [109]}, "distance_between_the_centres_Å": 2.287, "bond_order_between_the_centres": 0.05, "centre's_charge_e": {"intrinsic": 0.56, "Bader": 0.5}, "dipole_moment_D": 0.0, "highest_filled_level_eV": -5.3, "orbital_gap_eV": 3.93, "zero_point_energy_kJ_per_mol": 138.1, "entropy_at_298_K_J_per_mol_K": 321, "strongest_harmonic_infrared_bands_[cm⁻¹,km/mol]": [[275, 43], [466, 35], [561, 49], [697, 118], [1557, 21]], "atoms_Å": "Cu 0.000 0.000 0.000; N 0.433 0.350 1.893; H 1.242 0.914 2.120; H -0.301 0.648 2.524; Cu 0.668 -1.574 1.519; N 0.235 -1.922 -0.375; H 0.967 -2.217 -1.008; H -0.575 -2.484 -0.605"}}, {"species": "Cu(NH2)", "name": "amidocopper", "formula": "H2CuN", "spin": "singlet", "spins_tried": ["singlet", "triplet"], "starts_relaxed": {"by the learned potential": 22, "by DFT, until clearly higher": 10}, "in_PBE0-D3(BJ)": {"bonds_to_the_centre": [{"ligand": "NH2", "count": 1, "distances_Å": {"Cu–N": 1.804}, "bond_order": 0.86, "relaxed_force_constant_N_per_m": 263, "ligand's_intrinsic_charge_e": -0.48}], "centre's_charge_e": {"intrinsic": 0.48, "Bader": 0.42}, "dipole_moment_D": 2.77, "highest_filled_level_eV": -6.17, "orbital_gap_eV": 3.97, "zero_point_energy_kJ_per_mol": 63.6, "entropy_at_298_K_J_per_mol_K": 250, "strongest_harmonic_infrared_bands_[cm⁻¹,km/mol]": [[609, 23], [666, 88], [782, 29], [3474, 12], [3563, 6]], "atoms_Å": "Cu 0.000 0.000 0.000; N 0.509 -0.449 1.671; H 1.427 -0.047 1.845; H 0.652 -1.456 1.703"}}], "notes_on_the_results": {"remarks": ["The dimer is bridged by 2 NH2."]}, "run_times": ["search over shapes, conformers and spins, with the learned potential OrbMol-v2, 2 runs (4 to 8 atoms): 22 to 83 s each on 4 vCPUs (AMD EPYC).", "PBE0-D3(BJ) relaxations and vibrations, in the DFT code (8 atoms): 436 s on 8 vCPUs (AMD EPYC).", "single points in four functionals, with PBE0's charges and bond orders, in the DFT code, 2 runs (4 to 8 atoms): 76 to 150 s each on 4 vCPUs (AMD EPYC).", "PBE0-D3(BJ) relaxations and vibrations, in the DFT code (4 atoms): 217 s on 4 vCPUs (AMD EPYC).", "CCSD(T) in a triple-zeta basis, and MP2 in a quadruple-zeta one, in the DFT code (8 atoms): 90 s on 8 vCPUs (AMD EPYC).", "CCSD(T) in a triple-zeta basis, and MP2 in a quadruple-zeta one, in the DFT code (4 atoms): 16 s on 4 vCPUs (AMD EPYC)."]}